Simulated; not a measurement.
{"formula": "Hf2MnRu", "space_group": "Fm-3m", "property": "orbital make-up of the electronic states", "method": {"name": "r²SCAN, with Löwdin's projections of the states", "program": "our DFT code", "known_error": "In our tests on 61 crystals, our DFT code and VASP agreed within 0.05 eV on a centre and 1 point on a share nine times in ten, but another choice of orbitals often changes a share by 10 to 60% of itself, and typically moves a centre by 0.1 eV, or by 0.3 for an early metal's d and 0.7 for a metal's p."}, "notes": ["Our DFT code projects the states on free atoms' orbitals, made orthogonal by Löwdin's method, and our own script averages over energy, so counts and shares are approximate.", "A shell's centre is the mean energy of the middle 80% of its filled states, over all its element's atoms, and its marks are the means around their 10% and 90% points. Its count includes its share of the bonds, so a formally empty shell has one too.", "Energies are from the Fermi level, and states are counted down to −12 eV, or −17 for Hf 5d. A shell may have gaps between its marks, so its centre is a mean and needn't be a level. Weight in a distant band can pull a mark far out, and the centre too.", "Densities of states are of both spins, and are converged to about 5%, except beside narrow peaks and in dips. Those at the Fermi level are averaged over about 0.1 eV, so beside a steep edge they take in its tail.", "The rest of the states lies in shells that aren't named, such as most elements' outer s, or in no orbital, as between the atoms. Most metals' empty p shells aren't projected on, so their neighbours' counts and shares take in part of that weight.", "These states are calculated without spin–orbit coupling, which would split Hf 5d.", "The remaining notes are on the crystal's structure and ground state.", "r²SCAN can give a metal moments that are too large, or that the real one lacks, and can choose the wrong order."], "caution": "The crystal's structure or ground state is in some doubt; see the notes after the results.", "values": {"filled_shells": {"Hf 5d": {"electrons_per_atom": 3.0, "centre_eV": -2.43, "lower_mark_eV": -4.3, "upper_mark_eV": -0.7}, "Mn 3d": {"electrons_per_atom": 5.9, "centre_eV": -1.77, "lower_mark_eV": -3.6, "upper_mark_eV": -0.5}, "Ru 4d": {"electrons_per_atom": 7.3, "centre_eV": -2.74, "lower_mark_eV": -4.1, "upper_mark_eV": -1.3}}, "states_at_the_fermi_level_per_eV_per_atom": 0.54, "mean_states_per_eV_per_atom_in_ranges_from_the_fermi_level": {"−1.5 to 0 eV": 1.1, "−0.3 to 0 eV": 0.65, "0 to 0.3 eV": 0.52, "0 to 1.5 eV": 0.66}, "shares_at_the_fermi_level_percent": {"Mn 3d": 36, "Hf 5d": 34, "Ru 4d": 12, "the rest": 18}, "states_at_the_fermi_level_per_eV_per_atom_of_its_element": {"Hf 5d": 0.37, "Mn 3d": 0.77, "Ru 4d": 0.26}}, "structure": {"cell": {"a": 6.445}, "sites": [["Hf", "8c", 0.25, 0.25, 0.25], ["Mn", "4a", 0, 0, 0], ["Ru", "4b", 0.5, 0.5, 0.5]], "relaxed_in": "r²SCAN", "starting_structure": "a calculated one from the Alexandria database"}, "ground_state": {"method": "r²SCAN", "program": "our DFT code", "energy_above_hull_meV_per_atom": 104, "magnetic_order": "ferromagnetic"}, "notes_on_the_results": {"notes": ["Within 1.5 eV of the Fermi level the density of states, per eV and atom and averaged over about 0.1 eV, is highest (1.86) at −0.95 eV. It stays above half of that from −1.33 to −0.58 eV. Within 1.5 eV of the Fermi level it is lowest (0.44) at +0.80 eV.", "The remaining notes are on the crystal's structure and ground state.", "In its magnetic order, a distortion strains the crystal by up to 1.3% and shifts atoms by up to 0.06 Å, which is averaged out in the structure that is given."]}, "run_times": {"this_property": ["Our DFT code, r²SCAN single point with density of states (8 atoms, 384 k-points, 2,250-point k-mesh for the density of states, spin-polarised): 48 s on 16 vCPUs (Intel Xeon)."]}}